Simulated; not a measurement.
{"formula": "KBi2CuS4", "space_group": "Cmc2_1", "property": "point defect", "of": {"defect": "Mg on Cu's site"}, "method": {"name": "DD-RSH-CAM supercell at one k-point, with the atoms held where r²SCAN left them after a search in PBEsol, and corrected for its size", "program": "VASP 6.6.1, with our DFT code for the band gap and the permittivities, and pydefect 0.10.1 for the correction", "known_error": "Seventeen donors' levels were 0.19 eV from measured ones on average, but the six deeper than 0.1 eV were 0.4 off and the worst 1.7."}, "notes": ["Charges from +1 to −1 were calculated, in a supercell of 80 atoms whose images lie 12.2 Å apart. There, at one mean-value k-point, away from Γ, VASP relaxed eleven defect structures with PBEsol, and then, with r²SCAN, the best at each charge that the defect held. A relaxation stops, often at its first step in the second functional, once it is predicted to gain under 4 meV more in the first or 8 meV in the second, and that gain is counted. One that runs out of steps may have up to 50 meV left. The size correction (after Kumagai and Oba) uses a static permittivity of 30 to over 200 by axis.", "Only the nearest neighbours are listed, so longer bonds may be left out.", "A shallow level's depth isn't the hybrid's own, since the model takes its mass and permittivity from the study in r²SCAN.", "The remaining notes are on the crystal's structure and ground state.", "The ground state's two gaps alone don't show whether spin–orbit coupling has inverted the bands.", "r²SCAN puts Cu's and Ag's filled d levels too high, so such a compound's gap is typically 0.6 to 1.1 eV too narrow, and can close.", "With spin–orbit coupling a gap in r²SCAN is usually too narrow, unless the bands are inverted, so it needn't be nearer the real one than the gap without."], "caution": "Some of these results are doubtful; see the notes after them.", "structure": {"cell": {"a": 4.022, "b": 13.821, "c": 14.33}, "sites": [["K", "4a", 0, 0.1112, 0], ["Bi", "4a", 0, 0.3493, 0.2098], ["Bi", "4a", 0, 0.3817, 0.827], ["Cu", "4a", 0, 0.1486, 0.5262], ["S", "4a", 0, 0.0158, 0.78], ["S", "4a", 0, 0.2546, 0.373], ["S", "4a", 0, 0.2671, 0.6431], ["S", "4a", 0, 0.4289, 0.0065]], "relaxed_in": "r²SCAN", "starting_structure": "a measured one from the Crystallography Open Database"}, "values": {"host_band_gap_eV": 1.63, "stable_charges": [1, 0], "transition_levels": [{"charges": "+1/0", "above_valence_band_eV": 1.63, "below_conduction_band_eV": 0.0, "kind": "shallow donor"}]}, "ground_state": {"method": "r²SCAN", "program": "our DFT code", "energy_above_hull_meV_per_atom": 1, "magnetic_order": "none"}, "notes_on_the_results": {"notes": ["VASP then ran DD-RSH-CAM on two of the defect's structures and on the perfect cell, with the atoms held. Those are the states that were stable in r²SCAN or might become so, and the hybrid hasn't tested any other charge. The valence-band top is the perfect cell's highest level, moved by r²SCAN's step from its k-point to the true top, and the gap of 1.6 eV is DD-RSH-CAM's by our DFT code. These values leave out spin–orbit coupling, which narrows the ground state's gap by 0.58 eV. DD-RSH-CAM's share of exact exchange falls from 100% at short range to 10% at long range, which is the inverse of the crystal's electronic permittivity, and is half way between at 0.4 Å. In our tests DD-RSH-CAM gives Cu₂O its measured gap, but makes those of CuCl, CuBr and CuI 0.5 to 0.8 eV too wide.", "As the Fermi level rises through the gap, the defect's charge goes from +1 to 0. (+1/0) is shallow: no deeper state of its electron was found, and a hydrogen-like model with a calculated band mass of 0.33 free-electron masses binds it by under 0.01 eV. No negative state was found to be stable in the gap.", "Counting from the valence-band top, the study from r²SCAN's energies, in HSE06's gap of 1.5 eV, has (+1/0) shallow, under 0.01 eV from the conduction-band bottom by a hydrogen-like model.", "At a charge of +1, it has 4 S at 2.40 to 2.44 Å, where Cu had 4 S at 2.30 to 2.64 Å.", "In DD-RSH-CAM some of the charge is in a band at a charge of 0, so that state is left out.", "At a charge of −1 the extra electrons spread widely from each of the search's usual starting structures that settled in PBEsol, whose conduction band lies too low. So four distorted starting structures were relaxed again at a k-point where that band lies 0.12 eV higher. The lowest structure that kept those electrons localised was relaxed in r²SCAN at the usual k-point, and kept them there too.", "These further numbers aren't settled. A state at a charge of 0 isn't counted, since some of the charge is in a band. If it is counted, then by DD-RSH-CAM's own states, at +1 and 0, (+1/0) lies 0.53 eV inside the conduction band. The energy of so spread an electron depends on the cell. At its one k-point, the perfect crystal's lowest empty level lies 0.70 eV above the conduction-band bottom, and the electron gains up to 0.15 eV by exchange with itself."]}, "run_times": {"this_property": ["Our DFT code, r²SCAN DFPT permittivity and Born charges with their ground state (16 atoms, 80 k-points, 363-point k-mesh for the density and further k-points of its own for the field's response): 3.3 min on 16 vCPUs (Intel Xeon).", "Our DFT code, RPA@r²SCAN dielectric matrix at one q-point with its ground state (16 atoms, 3 k-points, 1,662 empty bands, 150 eV screening cutoff): 85 s on 16 vCPUs (AMD EPYC).", "Our DFT code, DD-RSH-CAM single point (16 atoms, 40 k-points): 2.6 min on 32 vCPUs (AMD EPYC).", "Our DFT code, r²SCAN single point (16 atoms, 24 k-points): 19 s on 4 vCPUs (AMD EPYC).", "Our DFT code, HSE06 single point (16 atoms, 40 k-points): 87 s on 32 vCPUs (AMD EPYC).", "Our DFT code, r²SCAN single point with band energies (16 atoms, 54 k-points, bands at 4 k-points): 24 s on 4 vCPUs (AMD EPYC).", "Our DFT code, r²SCAN DFPT Γ-point phonons, permittivity and Born charges with their ground state (16 atoms, 80 k-points, 363-point k-mesh for the density and further k-points of its own for the field's response): 12 s on one H100 GPU.", "Our DFT code, r²SCAN DFPT Γ-point phonons with their ground state (16 atoms, 240 k-points): 2.5 min on 16 vCPUs (AMD EPYC).", "pydefect, finite-size charge corrections, 19 runs: 2 to 4 s each on 4 vCPUs (Intel Xeon), summing to 46 s.", "Its runs, timed or not, include those on the perfect crystal, and the semilocal search for the defect's structures."]}}